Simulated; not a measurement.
{"formula": "Ni2HfSn", "space_group": "Fm-3m", "property": "relaxed structure and ground state", "method": {"name": "vdW-DF-cx", "program": "VASP 6.6.1", "in_general": "The crystal is relaxed with density functional theory in VASP, a plane-wave PAW code, using vdW-DF-cx, a nonlocal van der Waals functional, with spin. DFT starts from a learned potential's guess (PET-MAD or PET-OMat) where that lies near the starting structure, and from the starting structure too where the guess goes far. A few collinear magnetic orders are tried wherever a moment survives, and the relaxation keeps the starting symmetry unless such an order lowers it. All this is at 0 K, for perfectly ordered crystals, without zero-point energy, spin–orbit coupling or a Hubbard U. VASP gives the energies, forces and stresses, and our own optimiser moves the atoms and the cell, with the stress corrected for the finite cutoff."}, "values": {"volume_Å3_per_atom": 14.95, "density_g_per_cm3": 11.52, "formation_energy_eV_per_atom": -0.532, "band_gap_eV": 0.0, "magnetic_order": "none"}, "structure": {"cell": {"a": 6.207}, "sites": [["Ni", "8c", 0.25, 0.25, 0.25], ["Hf", "4a", 0, 0, 0], ["Sn", "4b", 0.5, 0.5, 0.5]], "relaxed_in": "vdW-DF-cx", "starting_structure": "a measured one from the Crystallography Open Database", "before_relaxation": {"space_group": "Fm-3m", "cell": {"a": 6.24}, "sites": [["Ni", "8c", 0.25, 0.25, 0.25], ["Hf", "4a", 0, 0, 0], ["Sn", "4b", 0.5, 0.5, 0.5]]}}, "measured": ["Measured at an unlisted temperature: a = 6.240 Å (Journal of Magnetism and Magnetic Materials 30, 374, 1983; COD 1523151). The relaxed volume is 1.6% smaller."], "notes_on_the_results": {"notes": ["Relaxed Ni₂HfSn: space group Fm-3m, 4 atoms in the primitive cell, 14.95 Å³ per atom, 11.52 g/cm³", "Neighbours: Ni has 4 Hf at 2.69 Å, 4 Sn at 2.69 Å and 6 Ni at 3.10 Å. Hf has 8 Ni at 2.69 Å and 6 Sn at 3.10 Å. Sn has 8 Ni at 2.69 Å and 6 Hf at 3.10 Å.", "Formation energy: −0.532 eV per atom, from ferromagnetic fcc Ni (space group Fm-3m), hcp Hf (space group P6_3/mmc) and white Sn (space group I4_1/amd; vdW-DF-cx puts this form 56 meV per atom lower than grey Sn).", "Magnetism: no moments. No lower state came from starting with parallel spins.", "Band gap (vdW-DF-cx): none, so it is a metal. The density of states at the Fermi level, averaged over about 0.1 eV, is 0.50 per eV per atom."]}, "run_times": {"this_calculation": ["VASP, vdW-DF-cx single point, 4 runs (4 atoms, light settings): from 18 s (7×7×7 k-mesh) to 46 s (7×7×7 k-mesh, spin-polarised) on 16 vCPUs, summing to 2.1 min.", "The learned potential PET-OMat, finite-difference Hessian to precondition DFT's relaxation, 2 runs (4 atoms): 8 to 9 s each on 4 vCPUs (AMD EPYC).", "VASP, vdW-DF-cx relaxation, 2 runs (4 atoms): 67 s (7×7×7 k-mesh, 3 steps) and 2.9 min (12×12×12 k-mesh, 4 steps) on 16 vCPUs (AMD EPYC).", "VASP, vdW-DF-cx single point with band energies (4 atoms, 9×9×9 k-mesh, bands at 72 k-points): 46 s on 16 vCPUs (AMD EPYC).", "Together these used 1.9 vCPU-hours."]}}